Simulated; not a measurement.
{"formula": "C8H12MgN2O8", "space_group": "P2_1/c", "property": "Bader charges", "method": {"name": "r²SCAN+rVV10, with Bader's analysis of the density", "program": "our DFT code", "known_error": "In our tests on over 100 crystals, our DFT code's and VASP's mean charges of an element differed by 0.01 e in the median, and by about 0.3 e at most, in perchlorates, where our DFT code's match a calculation with all the electrons."}, "notes": ["Sites are numbered by element in the order of the structure's list, and are given only where an element's atoms differ by 0.05 e or more.", "A Bader charge is not an oxidation state: in a salt it's usually smaller, and in an alloy it also counts how the atoms share the space.", "Our own script averages the atoms' charges, and gives any maximum of the density on a bond between two like atoms of a non-metal or metalloid to those atoms.", "The remaining notes are on the crystal's structure and ground state.", "The gap in r²SCAN+rVV10 is typically 20 to 30% too narrow, by our tests."], "values": {"mean_charges_e": {"N": -1.3, "H": 0.28, "Mg": 1.79, "C": 0.99, "O": -1.31}, "charges_of_unlike_sites_e": {"H1": 0.11, "H2": 0.14, "H3": 0.07, "H4": 0.64, "H5": 0.09, "H6": 0.63, "C1": 1.78, "C2": 0.32, "C3": 0.34, "C4": 1.52, "O1": -1.33, "O2": -1.34, "O3": -1.3, "O4": -1.27}, "mean_basin_volumes_Å3": {"N": 10.5, "H": 3.9, "Mg": 4.6, "C": 6.2, "O": 15.9}}, "structure": {"cell": {"a": 7.603, "b": 9.385, "c": 7.37, "beta": 108.71}, "sites": [["N", "4e", 0.3596, 0.079, 0.5377], ["H", "4e", 0.1446, 0.0865, 0.6534], ["H", "4e", 0.2223, 0.609, 0.9199], ["H", "4e", 0.2561, 0.2508, 0.6514], ["H", "4e", 0.3466, 0.5874, 0.549], ["H", "4e", 0.3374, 0.6137, 0.1705], ["H", "4e", 0.3569, 0.079, 0.039], ["Mg", "2a", 0, 0, 0], ["C", "4e", 0.0521, 0.1892, 0.3808], ["C", "4e", 0.2052, 0.155, 0.5691], ["C", "4e", 0.348, 0.5754, 0.0339], ["C", "4e", 0.4937, 0.1521, 0.5007], ["O", "4e", 0.0301, 0.6936, 0.6343], ["O", "4e", 0.0161, 0.094, 0.2553], ["O", "4e", 0.2896, 0.4995, 0.5748], ["O", "4e", 0.4948, 0.2146, 0.9954]], "relaxed_in": "r²SCAN+rVV10", "starting_structure": "a measured one from the Crystallography Open Database"}, "ground_state": {"method": "r²SCAN+rVV10", "program": "our DFT code", "energy_above_hull_meV_per_atom": 128, "magnetic_order": "none"}, "run_times": {"this_property": ["Our DFT code, r²SCAN+rVV10 single point with Bader charges (62 atoms, 90 k-points): 36 s on 16 vCPUs (AMD EPYC)."]}}